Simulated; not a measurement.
{"series": "Ti in conducting carbides, on a metal's site", "what_changes": "the host", "about": "These values are gathered from the members' own records, and the series may have further members that aren't given here. A pair of members is compared in the methods that have both. The methods disagree on it if two put it in opposite orders, each by more than any stated margin, and it's otherwise too close to tell if one is within that margin. Signs are counted likewise. A percentage is null where the mean size is within the margin. Agreement between methods doesn't show that they're right.", "quantities": [{"quantity": "the solution energy from the guest's element, with the replaced atom going to its own pure element, in eV", "methods_and_checks": [{"for": ["VC (V site)"], "about": "The other methods are single points. These solution energies haven't been checked against measurements."}, {"for": ["V₂AlC (Al site)", "V₂AlC (V site)", "ZrC (Zr site)", "NbC (Nb site)", "Mo₂C (Mo site)", "hexagonal MoC (Mo site)", "HfC (Hf site)", "TaC (Ta site)", "Ta₂AlC (Al site)", "Ta₂AlC (Ta site)", "Ta₂C (Ta site)", "WC (W site)", "W₂C (W site)"], "about": "Calculated in the DFT code at 0 K, at r²SCAN's structures, which began from a learned potential's search. The other methods are single points. These solution energies haven't been checked against measurements."}], "members": [{"member": "VC (V site)"}, {"member": "V₂AlC (Al site)", "r²SCAN": 0.51, "PBEsol": 0.59, "RPBE": 0.55, "optB86b-vdW": 0.57}, {"member": "V₂AlC (V site)", "r²SCAN": -0.4, "PBEsol": -0.36, "RPBE": -0.34, "optB86b-vdW": -0.39}, {"member": "ZrC (Zr site)", "r²SCAN": 0.62, "PBEsol": 0.58, "RPBE": 0.59, "optB86b-vdW": 0.59}, {"member": "NbC (Nb site)", "note": "Its own record lists a doubt.", "r²SCAN": -0.93, "PBEsol": -0.81, "RPBE": -0.78, "optB86b-vdW": -0.86}, {"member": "Mo₂C (Mo site)", "r²SCAN": -1.52, "PBEsol": -1.35, "RPBE": -1.3, "optB86b-vdW": -1.37}, {"member": "hexagonal MoC (Mo site)", "r²SCAN": -0.03, "PBEsol": 0.1, "RPBE": 0.07, "optB86b-vdW": 0.01}, {"member": "HfC (Hf site)", "r²SCAN": 0.59, "PBEsol": 0.56, "RPBE": 0.56, "optB86b-vdW": 0.56}, {"member": "TaC (Ta site)", "r²SCAN": -1.09, "PBEsol": -0.93, "RPBE": -0.93, "optB86b-vdW": -0.99}, {"member": "Ta₂AlC (Al site)", "r²SCAN": 0.46, "PBEsol": 0.54, "RPBE": 0.46, "optB86b-vdW": 0.52}, {"member": "Ta₂AlC (Ta site)", "r²SCAN": -0.75, "PBEsol": -0.67, "RPBE": -0.65, "optB86b-vdW": -0.7}, {"member": "Ta₂C (Ta site)", "r²SCAN": -0.25, "PBEsol": -0.1, "RPBE": -0.12, "optB86b-vdW": -0.15}, {"member": "WC (W site)", "note": "Its own record lists a doubt.", "r²SCAN": 0.11, "PBEsol": 0.16, "RPBE": 0.16, "optB86b-vdW": 0.07}, {"member": "W₂C (W site)", "r²SCAN": -2.04, "PBEsol": -1.84, "RPBE": -1.81, "optB86b-vdW": -1.87}]}, {"quantity": "the migration barrier of the guest and a vacancy as a pair, along the easiest direction, in eV", "methods_and_checks": [{"for": ["VC (V site)"], "about": "The other methods are single points. In compounds, activation energies were on average 51% off the measured ones, and 9 of 10 were too high. That misses our mark for the values."}, {"for": ["V₂AlC (Al site)", "ZrC (Zr site)", "NbC (Nb site)", "Mo₂C (Mo site)", "hexagonal MoC (Mo site)", "HfC (Hf site)", "TaC (Ta site)", "Ta₂AlC (Al site)", "Ta₂C (Ta site)", "WC (W site)", "W₂C (W site)"], "about": "Calculated in the DFT code at 0 K, at r²SCAN's structures, which began from a learned potential's search. The other methods are single points. In compounds, activation energies were on average 51% off the measured ones, and 9 of 10 were too high. That misses our mark for the values."}], "members": [{"member": "VC (V site)"}, {"member": "V₂AlC (Al site)", "r²SCAN": 1.1, "PBEsol": 1.01, "RPBE": 0.99, "optB86b-vdW": 1.01}, {"member": "ZrC (Zr site)", "note": "Its own record lists a doubt.", "r²SCAN": 5.03, "PBEsol": 5.25, "RPBE": 4.91, "optB86b-vdW": 4.88}, {"member": "NbC (Nb site)", "note": "Its own record lists a doubt.", "r²SCAN": 4.94, "PBEsol": 5.26, "RPBE": 4.82, "optB86b-vdW": 5.09}, {"member": "Mo₂C (Mo site)", "r²SCAN": 2.66, "PBEsol": 2.78, "RPBE": 2.6, "optB86b-vdW": 2.65}, {"member": "hexagonal MoC (Mo site)", "r²SCAN": 3.01, "PBEsol": 3.14, "RPBE": 2.93, "optB86b-vdW": 3.05}, {"member": "HfC (Hf site)", "note": "Its own record lists a doubt.", "r²SCAN": 5.7, "PBEsol": 5.74, "RPBE": 5.34, "optB86b-vdW": 5.64}, {"member": "TaC (Ta site)", "r²SCAN": 5.37, "PBEsol": 5.63, "RPBE": 5.21, "optB86b-vdW": 5.45}, {"member": "Ta₂AlC (Al site)", "note": "Its own record lists a doubt.", "r²SCAN": 1.42, "PBEsol": 1.29, "RPBE": 1.29, "optB86b-vdW": 1.33}, {"member": "Ta₂C (Ta site)", "r²SCAN": 3.35, "PBEsol": 3.38, "RPBE": 3.26, "optB86b-vdW": 3.21}, {"member": "WC (W site)", "note": "Its own record lists a doubt.", "r²SCAN": 3.92, "PBEsol": 3.88, "RPBE": 3.78, "optB86b-vdW": 3.8}, {"member": "W₂C (W site)", "r²SCAN": 3.06, "PBEsol": 3.07, "RPBE": 3.03, "optB86b-vdW": 2.96}]}, {"quantity": "the activation energy at a fixed concentration of vacancies, in eV", "methods_and_checks": [{"for": ["VC (V site)"], "about": "The other methods are single points. In compounds, activation energies were on average 51% off the measured ones, and 9 of 10 were too high. That misses our mark for the values."}, {"for": ["V₂AlC (Al site)", "ZrC (Zr site)", "NbC (Nb site)", "Mo₂C (Mo site)", "hexagonal MoC (Mo site)", "HfC (Hf site)", "TaC (Ta site)", "Ta₂AlC (Al site)", "Ta₂C (Ta site)", "WC (W site)", "W₂C (W site)"], "about": "Calculated in the DFT code at 0 K, at r²SCAN's structures, which began from a learned potential's search. The other methods are single points. In compounds, activation energies were on average 51% off the measured ones, and 9 of 10 were too high. That misses our mark for the values."}], "members": [{"member": "VC (V site)"}, {"member": "V₂AlC (Al site)", "r²SCAN": 1.11, "PBEsol": 1.03, "RPBE": 1.01, "optB86b-vdW": 1.03}, {"member": "ZrC (Zr site)", "note": "Its own record lists a doubt.", "r²SCAN": 4.37, "PBEsol": 4.66, "RPBE": 4.32, "optB86b-vdW": 4.28}, {"member": "NbC (Nb site)", "note": "Its own record lists a doubt.", "r²SCAN": 4.99, "PBEsol": 5.32, "RPBE": 4.88, "optB86b-vdW": 5.15}, {"member": "Mo₂C (Mo site)", "r²SCAN": 2.65, "PBEsol": 2.78, "RPBE": 2.59, "optB86b-vdW": 2.65}, {"member": "hexagonal MoC (Mo site)", "r²SCAN": 2.69, "PBEsol": 2.86, "RPBE": 2.65, "optB86b-vdW": 2.78}, {"member": "HfC (Hf site)", "note": "Its own record lists a doubt.", "r²SCAN": 5.08, "RPBE": 4.75, "optB86b-vdW": 5.04}, {"member": "TaC (Ta site)", "r²SCAN": 5.45, "PBEsol": 5.72, "RPBE": 5.31, "optB86b-vdW": 5.54}, {"member": "Ta₂AlC (Al site)", "note": "Its own record lists a doubt.", "r²SCAN": 1.22, "PBEsol": 1.17, "RPBE": 1.15, "optB86b-vdW": 1.17}, {"member": "Ta₂C (Ta site)", "r²SCAN": 3.29, "PBEsol": 3.22, "RPBE": 3.13, "optB86b-vdW": 3.09}, {"member": "WC (W site)", "note": "Its own record lists a doubt.", "r²SCAN": 3.46, "PBEsol": 3.5, "RPBE": 3.37, "optB86b-vdW": 3.42}, {"member": "W₂C (W site)", "r²SCAN": 3.02, "PBEsol": 3.05, "RPBE": 3.01, "optB86b-vdW": 2.94}]}, {"quantity": "the binding energy of the lowest pair of the guest and a vacancy, positive where they attract, in eV", "methods_and_checks": [{"for": ["VC (V site)"], "about": "The other methods are single points. In compounds, activation energies were on average 51% off the measured ones, and 9 of 10 were too high. That misses our mark for the values."}, {"for": ["V₂AlC (Al site)", "ZrC (Zr site)", "NbC (Nb site)", "Mo₂C (Mo site)", "hexagonal MoC (Mo site)", "HfC (Hf site)", "TaC (Ta site)", "Ta₂AlC (Al site)", "Ta₂C (Ta site)", "WC (W site)", "W₂C (W site)"], "about": "Calculated in the DFT code at 0 K, at r²SCAN's structures, which began from a learned potential's search. The other methods are single points. In compounds, activation energies were on average 51% off the measured ones, and 9 of 10 were too high. That misses our mark for the values."}], "members": [{"member": "VC (V site)"}, {"member": "V₂AlC (Al site)", "r²SCAN": -0.01, "PBEsol": -0.02, "RPBE": -0.02, "optB86b-vdW": -0.02}, {"member": "ZrC (Zr site)", "note": "Its own record lists a doubt.", "r²SCAN": 0.66, "PBEsol": 0.59, "RPBE": 0.59, "optB86b-vdW": 0.6}, {"member": "NbC (Nb site)", "note": "Its own record lists a doubt.", "r²SCAN": -0.06, "PBEsol": -0.06, "RPBE": -0.06, "optB86b-vdW": -0.06}, {"member": "Mo₂C (Mo site)", "r²SCAN": 0.01, "PBEsol": 0.01, "RPBE": 0.01, "optB86b-vdW": 0.01}, {"member": "hexagonal MoC (Mo site)", "r²SCAN": 0.32, "PBEsol": 0.28, "RPBE": 0.29, "optB86b-vdW": 0.27}, {"member": "HfC (Hf site)", "note": "Its own record lists a doubt.", "r²SCAN": 0.61, "PBEsol": 0.6, "RPBE": 0.59, "optB86b-vdW": 0.59}, {"member": "TaC (Ta site)", "r²SCAN": -0.09, "PBEsol": -0.09, "RPBE": -0.1, "optB86b-vdW": -0.09}, {"member": "Ta₂AlC (Al site)", "note": "Its own record lists a doubt.", "r²SCAN": 0.2, "PBEsol": 0.13, "RPBE": 0.14, "optB86b-vdW": 0.16}, {"member": "Ta₂C (Ta site)", "r²SCAN": 0.06, "PBEsol": 0.16, "RPBE": 0.12, "optB86b-vdW": 0.12}, {"member": "WC (W site)", "note": "Its own record lists a doubt.", "r²SCAN": 0.46, "PBEsol": 0.38, "RPBE": 0.41, "optB86b-vdW": 0.38}, {"member": "W₂C (W site)", "r²SCAN": 0.04, "PBEsol": 0.02, "RPBE": 0.03, "optB86b-vdW": 0.02}]}]}